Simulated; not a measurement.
{"title": "The resistivity that dilute Ir adds to NiSi", "method": "Plane-wave PAW DFT in our DFT code, at 570 eV with a Fermi–Dirac smearing of 0.1 eV. In a small cell of 64 sites, r²SCAN relaxed each defect from one or more shaken starts with no symmetry, and the lowest end was searched for lower electronic and magnetic states in each functional but LAK, which is run without spin, and only where r²SCAN finds no moment. A moment that gains under 0.01 eV is dropped. That form, and up to two within 0.2 eV of it, were then relaxed with their symmetry held in a large cell of 192 sites at the crystal's own lattice, which chose between them. The resistivity is that of a lone defect in the infinite metal, to all orders in the large cell's self-consistent potential (on 3×3×3 k-points), and is averaged over its equivalent sites and orientations. One at.% is one defect for each 100 of the crystal's atoms. PBEsol, RPBE and LAK take the same structure, scaled to their own volume of the crystal. It's the cold, dilute limit, with no phonons, clusters or Kondo effect, and with no spin–orbit coupling unless that is named.", "our tests": "In our r²SCAN tests on about ten symmetric defects in six good metals, a denser mesh or a smearing of 0.04 eV changed the resistivity by at most 2%, and a cell of half the size by at most 4% (or 5% for one very weak scatterer). On 28 impurities' places, about twice as many fresh starts of the same kinds found nothing lower by more than about 0.01 eV, but other kinds of start often did. The functionals' spread is no bound on the error. Where H, B, C, N, O, F, P, S, Cl or Ar stands for a host atom, it was also searched from farther off that site. That found a lower form or pair at about one site in five, as their records say. Other guests had that search only in a few roomy hosts. About 600 of the searched sites also had a wider search in VASP, which led to a still lower form or pair at about 4% of them, so some of the rest probably have one too.", "lab check": "This method passed its lab check on elemental metals. The main method differed from the measured residual resistivities of 67 solutes and vacancies, in 12 elemental metals, by 30% on average, where our limit for passing is 35%. The 6 vacancies were off by a factor of 1.6 on average (5 too high), and the 12 solutes in cobalt by a factor of 1.6 on average (11 too low). The worst was a magnetic solute, too low by a factor of 4.9 in r²SCAN, but within a quarter in three other functionals. The main method differed from 6 less certain values, among them Ru's only two, by a factor of 2.3 on average. We found no measurement for Rh, Ir or a compound.", "host": {"formula": "NiSi", "structure": "MnP type", "space group": "Pnma (62)", "a, b and c in r²SCAN, Å": [5.112, 3.343, 5.573]}, "defects": [{"defect": "Ir on the Ni site", "the added resistivity in the dilute limit, in µΩ·cm per at.%, as a mean over directions": {"r²SCAN": 5.31, "PBEsol": 5.18, "RPBE": 5.23, "LAK": 5.59}, "the methods' range, as % of their mean": 8, "that resistivity along each axis, in r²SCAN": {"a": 4.85, "b": 4.53, "c": 6.55}, "that resistivity from the small cell, in r²SCAN": {"relaxed": 5.15, "with the host's atoms left on their sites": 4.37, "relaxed, with spin–orbit coupling": 5.41}, "the relaxed defect, in r²SCAN": {"nearest atoms' distances from it, Å (and those of their sites in the perfect crystal)": ["1 Si at 2.34 (2.26)", "2 Si at 2.36 (2.29)", "1 Si at 2.43 (2.36)", "2 Si at 2.44 (2.41)", "1 Ni at 2.67 (2.62)", "1 Ni at 2.69 (2.66)", "2 Ni at 2.75 (2.70)"], "largest move of a host atom, Å": 0.08, "swelling of the crystal at a fixed number of sites, Å³, from the stress": 5.8, "Bader charge, e": -1.93, "host atoms' median Bader charges, e": {"Ni": -0.52, "Si": 0.52}}, "search": {"starts": 1}}, {"defect": "Ir on the Si site", "the added resistivity in the dilute limit, in µΩ·cm per at.%, as a mean over directions": {"r²SCAN": 27.1, "PBEsol": 26.5, "RPBE": 26.8, "LAK": 27.6}, "the methods' range, as % of their mean": 4, "that resistivity along each axis, in r²SCAN": {"a": 17.4, "b": 26.3, "c": 37.6}, "that resistivity from the small cell, in r²SCAN": {"relaxed": 27.3, "with the host's atoms left on their sites": 31.4, "relaxed, with spin–orbit coupling": 27.3}, "the relaxed defect, in r²SCAN": {"nearest atoms' distances from it, Å (and those of their sites in the perfect crystal)": ["2 Ni at 2.45 (2.03)", "2 Si at 2.48 (2.66)", "1 Si at 2.55 (2.77)", "2 Ni at 2.60 (2.48)", "1 Ni at 2.65 (2.68)", "1 Ni at 2.69 (2.65)", "1 Ni at 2.97 (3.07)", "1 Si at 3.00 (3.15)", "2 Si at 3.04 (3.08)"], "largest move of a host atom, Å": 0.42, "distance from the site's middle, Å": 0.43, "swelling of the crystal at a fixed number of sites, Å³, from the stress": 2.5, "Bader charge, e": -0.85, "host atoms' median Bader charges, e": {"Ni": -0.52, "Si": 0.52}}, "search": {"starts": 1}, "doubts": ["Some of these results are doubtful; see the notes after them."], "notes_on_the_results": {"doubts": ["In r²SCAN it lies 1.4 eV above two separate defects, Ir on the Ni site and Ni on the Si site, so it's probably only metastable against parting into those."]}}], "where it sits": {"about": "Each place's energy over the lowest one's, in eV, with any host atom that it replaces returned to the crystal. Vibrations are left out, and this doesn't say how much dissolves. The energies depend on the host's chemical potentials, and are given at the two outer bounds, where one of its own point defects costs nothing. A compound that forms a second phase first can stop an eV or more short of either. A functional is left out if those defects lack it, or if in it they would form by themselves. A place that is lowest at both bounds is lowest at any composition, and otherwise these don't settle it.", "at the bound that is rich in Ni": {"on the Ni site": {"r²SCAN": 0.0, "PBEsol": 0.0, "RPBE": 0.0}, "on the Si site": {"r²SCAN": 1.38, "PBEsol": 1.21, "RPBE": 1.28}}, "at the bound that is rich in Si": {"on the Ni site": {"r²SCAN": 0.0, "PBEsol": 0.0, "RPBE": 0.0}, "on the Si site": {"r²SCAN": 5.59, "PBEsol": 5.34, "RPBE": 5.02}}, "halfway between those": {"on the Ni site": {"r²SCAN": 0.0, "PBEsol": 0.0, "RPBE": 0.0}, "on the Si site": {"r²SCAN": 3.48, "PBEsol": 3.28, "RPBE": 3.15}}}, "series": ["The resistivity of Ir in place of an atom in conductors for wiring", "The resistivity of foreign atoms on the Ni site of NiSi", "The resistivity of foreign atoms on the Si site of NiSi"], "structures, in r²SCAN": {"crystal": {"primitive vectors, Å": [[0.0, -3.3428, 0.0], [-5.1118, 0.0, 0.0], [0.0, 0.0, -5.5733]], "atoms, Å": ["Ni -5.0729 -2.5071 -1.7332", "Ni -2.5949 -0.8357 -4.5198", "Ni -0.039 -0.8357 -3.8401", "Ni -2.517 -2.5071 -1.0535", "Si -4.1978 -2.5071 -5.1098", "Si -3.47 -0.8357 -2.3232", "Si -0.914 -0.8357 -0.4635", "Si -1.6419 -2.5071 -3.2501"], "supercell, in primitive vectors": [[-3, 2, 0], [-3, -2, 0], [3, 0, 2]]}, "Ir on the Ni site": {"place in the crystal, Å": [-5.073, -2.507, -1.733], "nearest atoms, from there": ["Ir -0.018 0 0.017", "Si -1.734 0 -1.567", "Si -0.962 1.734 1.315", "Si -0.962 -1.734 1.315", "Si 1.632 -1.688 -0.618", "Si 1.632 1.688 -0.618", "Si 0.891 0 2.269", "Ni 2.591 0 0.69", "Ni -2.601 0 0.678", "Ni -0.076 1.702 -2.139", "Ni -0.076 -1.702 -2.139", "Ni 0.005 -3.373 -0.004", "Ni 0.005 3.373 -0.004", "Si 0.874 0 -3.381", "Si 3.45 0 -1.528", "Ni -0.079 -1.692 3.496", "Ni -0.079 1.692 3.496", "Si -3.524 1.682 -0.593", "Si -3.524 -1.682 -0.593", "Si -1.684 3.343 -1.515", "Si -1.684 -3.343 -1.515", "Ni 2.479 1.675 2.799", "Ni 2.479 -1.675 2.799", "Si 0.881 3.345 2.198", "Si 0.881 -3.345 2.198", "Ni 2.489 -1.669 -2.798", "Ni 2.489 1.669 -2.798"]}, "Ir on the Si site": {"place in the crystal, Å": [-4.198, -2.507, -5.11], "nearest atoms, from there": ["Ir -0.219 0 0.376", "Ni 1.668 0 -1.488", "Ni -0.873 0 -2.234", "Si -1.72 -1.582 -0.814", "Si -1.72 1.582 -0.814", "Ni 1.657 -1.793 0.568", "Ni 1.657 1.793 0.568", "Ni -1.069 2.05 1.403", "Ni -1.069 -2.05 1.403", "Si -2.435 0 1.646", "Si 2.454 0 1.738", "Si 0.714 -1.706 2.718", "Si 0.714 1.706 2.718", "Si 0.734 1.654 -2.767", "Si 0.734 -1.654 -2.767", "Si 0.03 -3.371 -0.041", "Si 0.03 3.371 -0.041", "Ni -0.854 0 3.276", "Ni -3.42 0 -1.501", "Si 3.291 1.67 -0.948", "Si 3.291 -1.67 -0.948", "Ni -3.532 1.726 0.591", "Ni -3.532 -1.726 0.591", "Ni -0.873 3.312 -2.186", "Ni -0.873 -3.312 -2.186", "Ni 1.704 3.359 -1.544", "Ni 1.704 -3.359 -1.544"]}}, "run_times": ["r²SCAN relaxation of the perfect crystal in our DFT code (8 atoms): 19 s on 8 vCPUs (AMD EPYC).", "r²SCAN relaxations from several starts, without symmetry, in our DFT code, 2 runs (64 atoms): 580 to 772 s each on 16 vCPUs (Intel Xeon).", "r²SCAN search for lower electronic states in our DFT code, 2 runs (64 atoms): 535 to 773 s each on 16 vCPUs (Intel Xeon 6975P-C, Intel Xeon Platinum 8488C).", "PBEsol stresses of the perfect crystal, for its volume, in our DFT code (8 atoms): 35 s on 8 vCPUs (AMD EPYC).", "PBEsol search for lower electronic states in our DFT code, 2 runs (64 atoms): 193 to 289 s each on 16 vCPUs (AMD EPYC 9755, Intel Xeon 6975P-C).", "RPBE stresses of the perfect crystal, for its volume, in our DFT code (8 atoms): 35 s on 8 vCPUs (AMD EPYC).", "RPBE search for lower electronic states in our DFT code, 2 runs (64 atoms): 173 to 259 s each on 16 vCPUs (AMD EPYC, Intel Xeon).", "r²SCAN relaxation in our DFT code, 2 runs (192 atoms): 380 to 870 s each on 16 vCPUs (AMD EPYC 9755, Intel Xeon 6975P-C).", "r²SCAN residual resistivity in our DFT code, 6 runs (64 to 192 atoms): 93 to 787 s each on 16 vCPUs (AMD EPYC, AMD EPYC 9755, AMD EPYC 9R45, Intel Xeon).", "PBEsol residual resistivity in our DFT code, 2 runs (192 atoms): 342 to 537 s each on 16 vCPUs (Intel Xeon).", "RPBE residual resistivity in our DFT code, 2 runs (192 atoms): 522 to 601 s each on 16 vCPUs (AMD EPYC 9755, Intel Xeon).", "LAK stresses of the perfect crystal, for its volume, in our DFT code (8 atoms): 39 s on 8 vCPUs (AMD EPYC).", "LAK residual resistivity in our DFT code, 2 runs (192 atoms): 865 to 940 s each on 16 vCPUs (Intel Xeon, Intel Xeon Platinum 8488C).", "r²SCAN+SOC residual resistivity in our DFT code, 2 runs (64 atoms): 1,010 to 2,297 s each on 16 vCPUs (AMD EPYC, Intel Xeon).", "r²SCAN single point on the perfect supercell in our DFT code, 2 runs (64 to 192 atoms): 13 to 29 s each on 16 vCPUs (AMD EPYC).", "PBEsol single point on the perfect supercell in our DFT code (192 atoms): 24 s on 16 vCPUs (AMD EPYC).", "RPBE single point on the perfect supercell in our DFT code (192 atoms): 25 s on 16 vCPUs (AMD EPYC).", "r²SCAN stresses of the perfect crystal, for its volume, in our DFT code (8 atoms): 59 s on 8 vCPUs (AMD EPYC)."]}